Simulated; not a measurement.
{"series": "A free film of a compound in the phase polar orthorhombic (Pca2₁) with (010) faces, 6 layers of cations thick, at its crystal's own lattice, with 1 × (HCl taken up) on each face of the cell", "what_changes": "the compound", "about": "These values are gathered from the members' own records, and the series may have further members that aren't given here. A pair of members is compared in the methods that have both. The methods disagree on it if two put it in opposite orders, each by more than any stated margin, and it's otherwise too close to tell if one is within that margin. Signs are counted likewise. A percentage is null where the mean size is within the margin. Agreement between methods doesn't show that they're right.", "quantities": [{"quantity": "the mean surface energy of its two faces, against free HCl at 0 K, in J/m²", "methods_and_checks": ["Single points, in VASP unless another code is named, on r²SCAN+rVV10 structures that the learned potential PET-MAD searched, at 0 K with static nuclei. One-shot HSE06 is HSE06's energy and levels on r²SCAN+rVV10's orbitals, without self-consistency. It hasn't been checked against measurements. A search with twice the effort, from another seed, found a lower form, by over 0.02 J/m², in 3 of 34 films with an ending or moved ions that keep their phase. The largest gain was 0.09 J/m², or 8% of their mean surface energy. The records give the forms so found, but a film with no such start may have missed as much."], "members": [{"member": "HfO2", "note": "It was cut through a plane of cations, which left at least one face grooved or stepped, with its outer plane only partly filled. Its layers here are equal groups of cations in order of their heights as cut, and one may span two planes. It lies on another cut of the crystal than the one that breaks the fewest bonds, on which it ended higher or left its phase. Like films may lie on either cut, and a difference between them can be mainly due to that. The bare film that its change counts from lies on another cut of the crystal, so that change includes rearranging the film from one cut to the other. The bare film that its change counts from is only metastable, 0.44 J/m² over one that has left the phase, in r²SCAN+rVV10. Its cut leaves two unlike faces.", "r²SCAN+rVV10": 0.945, "r²SCAN": 0.757, "PBEsol": 0.671, "LDA": 0.737, "one-shot HSE06": 0.633, "HSE06": 0.624}, {"member": "ZrO2", "note": "The bare film that its change counts from is only metastable, 0.37 J/m² over one that has left the phase, in r²SCAN+rVV10.", "r²SCAN+rVV10": 0.781, "r²SCAN": 0.671, "PBEsol": 0.572, "LDA": 0.55, "one-shot HSE06": 0.638, "HSE06": 0.634}, {"member": "Hf0.5Zr0.5O2", "note": "The bare film that its change counts from is only metastable, 0.40 J/m² over one that has left the phase, in r²SCAN+rVV10.", "r²SCAN+rVV10": 0.856, "r²SCAN": 0.739, "PBEsol": 0.634, "LDA": 0.611, "one-shot HSE06": 0.696, "HSE06": 0.691}], "agreement": {"margin": 0.02, "all methods": {"on_each_member's_sign": {"agree": 3, "disagree": 0}, "on_each_pair's_order": {"agree": 1, "disagree": 1, "too_close_to_tell": 1}}, "r²SCAN against r²SCAN+rVV10": {"on_each_member's_sign": {"agree": 3, "disagree": 0}, "on_each_pair's_order": {"agree": 2, "disagree": 0, "too_close_to_tell": 1}, "mean_difference": -0.138, "mean_absolute_difference_as_percent_of_the_mean_size": 16.1, "mean_absolute_difference_in_changes_between_members_as_percent_of_their_mean_size": 47.6}, "PBEsol against r²SCAN+rVV10": {"on_each_member's_sign": {"agree": 3, "disagree": 0}, "on_each_pair's_order": {"agree": 3, "disagree": 0}, "mean_difference": -0.235, "mean_absolute_difference_as_percent_of_the_mean_size": 27.3, "mean_absolute_difference_in_changes_between_members_as_percent_of_their_mean_size": 39.6}, "LDA against r²SCAN+rVV10": {"on_each_member's_sign": {"agree": 3, "disagree": 0}, "on_each_pair's_order": {"agree": 3, "disagree": 0}, "mean_difference": -0.228, "mean_absolute_difference_as_percent_of_the_mean_size": 26.5, "mean_absolute_difference_in_changes_between_members_as_percent_of_their_mean_size": 22.6}, "one-shot HSE06 against r²SCAN+rVV10": {"on_each_member's_sign": {"agree": 3, "disagree": 0}, "on_each_pair's_order": {"agree": 1, "disagree": 1, "too_close_to_tell": 1}, "mean_difference": -0.205, "mean_absolute_difference_as_percent_of_the_mean_size": 23.8, "mean_absolute_difference_in_changes_between_members_as_percent_of_their_mean_size": 103.0}, "HSE06 against r²SCAN+rVV10": {"on_each_member's_sign": {"agree": 3, "disagree": 0}, "on_each_pair's_order": {"agree": 1, "disagree": 1, "too_close_to_tell": 1}, "mean_difference": -0.211, "mean_absolute_difference_as_percent_of_the_mean_size": 24.5, "mean_absolute_difference_in_changes_between_members_as_percent_of_their_mean_size": 106.1}}}, {"quantity": "the film's energy over the compound's usual crystal, against free HCl at 0 K, in meV per cation", "methods_and_checks": ["Single points, in VASP unless another code is named, on r²SCAN+rVV10 structures that the learned potential PET-MAD searched, at 0 K with static nuclei. One-shot HSE06 is HSE06's energy and levels on r²SCAN+rVV10's orbitals, without self-consistency. It hasn't been checked against measurements. A search with twice the effort, from another seed, found a lower form, by over 0.02 J/m², in 3 of 34 films with an ending or moved ions that keep their phase. The largest gain was 0.09 J/m², or 8% of their mean surface energy. The records give the forms so found, but a film with no such start may have missed as much."], "members": [{"member": "HfO2", "note": "It was cut through a plane of cations, which left at least one face grooved or stepped, with its outer plane only partly filled. Its layers here are equal groups of cations in order of their heights as cut, and one may span two planes. It lies on another cut of the crystal than the one that breaks the fewest bonds, on which it ended higher or left its phase. Like films may lie on either cut, and a difference between them can be mainly due to that. The bare film that its change counts from lies on another cut of the crystal, so that change includes rearranging the film from one cut to the other. The bare film that its change counts from is only metastable, 0.44 J/m² over one that has left the phase, in r²SCAN+rVV10. Its cut leaves two unlike faces.", "r²SCAN+rVV10": 303.5, "r²SCAN": 269.0, "PBEsol": 243.6, "LDA": 250.4, "one-shot HSE06": 245.2, "HSE06": 243.2}, {"member": "ZrO2", "note": "The bare film that its change counts from is only metastable, 0.37 J/m² over one that has left the phase, in r²SCAN+rVV10.", "r²SCAN+rVV10": 252.7, "r²SCAN": 237.0, "PBEsol": 211.7, "LDA": 193.6, "one-shot HSE06": 240.3, "HSE06": 239.4}, {"member": "Hf0.5Zr0.5O2", "note": "The bare film that its change counts from is only metastable, 0.40 J/m² over one that has left the phase, in r²SCAN+rVV10.", "r²SCAN+rVV10": 275.3, "r²SCAN": 258.9, "PBEsol": 230.4, "LDA": 212.1, "one-shot HSE06": 258.4, "HSE06": 257.4}], "agreement": {"margin": 3.0, "all methods": {"on_each_member's_sign": {"agree": 3, "disagree": 0}, "on_each_pair's_order": {"agree": 2, "disagree": 1}}, "r²SCAN against r²SCAN+rVV10": {"on_each_member's_sign": {"agree": 3, "disagree": 0}, "on_each_pair's_order": {"agree": 3, "disagree": 0}, "mean_difference": -22.2, "mean_absolute_difference_as_percent_of_the_mean_size": 8.0, "mean_absolute_difference_in_changes_between_members_as_percent_of_their_mean_size": 37.0}, "PBEsol against r²SCAN+rVV10": {"on_each_member's_sign": {"agree": 3, "disagree": 0}, "on_each_pair's_order": {"agree": 3, "disagree": 0}, "mean_difference": -48.6, "mean_absolute_difference_as_percent_of_the_mean_size": 17.5, "mean_absolute_difference_in_changes_between_members_as_percent_of_their_mean_size": 37.2}, "LDA against r²SCAN+rVV10": {"on_each_member's_sign": {"agree": 3, "disagree": 0}, "on_each_pair's_order": {"agree": 3, "disagree": 0}, "mean_difference": -58.5, "mean_absolute_difference_as_percent_of_the_mean_size": 21.1, "mean_absolute_difference_in_changes_between_members_as_percent_of_their_mean_size": 19.9}, "one-shot HSE06 against r²SCAN+rVV10": {"on_each_member's_sign": {"agree": 3, "disagree": 0}, "on_each_pair's_order": {"agree": 2, "disagree": 1}, "mean_difference": -29.2, "mean_absolute_difference_as_percent_of_the_mean_size": 10.5, "mean_absolute_difference_in_changes_between_members_as_percent_of_their_mean_size": 90.4}, "HSE06 against r²SCAN+rVV10": {"on_each_member's_sign": {"agree": 3, "disagree": 0}, "on_each_pair's_order": {"agree": 2, "disagree": 1}, "mean_difference": -30.5, "mean_absolute_difference_as_percent_of_the_mean_size": 11.0, "mean_absolute_difference_in_changes_between_members_as_percent_of_their_mean_size": 92.5}}}, {"quantity": "the film's gap, in eV", "methods_and_checks": ["Single points, in VASP unless another code is named, on r²SCAN+rVV10 structures that the learned potential PET-MAD searched, at 0 K with static nuclei. One-shot HSE06 is HSE06's energy and levels on r²SCAN+rVV10's orbitals, without self-consistency. The crystals' ionisation energies in HSE06, one-shot or self-consistent, against 9 from photoemission on oxides and GaN: 7% off on average (our mark is 10%), and 3 are too large in size; the changes between them are 71% off (mark 50%), and 24 of 27 go the right way. This missed our marks. A search with twice the effort, from another seed, found a lower form, by over 0.02 J/m², in 3 of 34 films with an ending or moved ions that keep their phase. The largest gain was 0.09 J/m², or 8% of their mean surface energy. The records give the forms so found, but a film with no such start may have missed as much. With hydrogen on the faces, the levels depend on which of several nearly tied arrangements is lowest. In 33 of our first 94 watered films with several forms, those within 0.1 eV of each other differed by over 0.5 eV in the vacuum's step, and by up to 1.9 eV, or 30% of an ionisation energy. One-shot gaps are wider than self-consistent ones by 10% in TiO2, 32% in CeO2, and within 5% of them in our other compounds that had both."], "members": [{"member": "HfO2", "note": "It was cut through a plane of cations, which left at least one face grooved or stepped, with its outer plane only partly filled. Its layers here are equal groups of cations in order of their heights as cut, and one may span two planes. It lies on another cut of the crystal than the one that breaks the fewest bonds, on which it ended higher or left its phase. Like films may lie on either cut, and a difference between them can be mainly due to that. The bare film that its change counts from lies on another cut of the crystal, so that change includes rearranging the film from one cut to the other. The bare film that its change counts from is only metastable, 0.44 J/m² over one that has left the phase, in r²SCAN+rVV10. Its cut leaves two unlike faces.", "r²SCAN+rVV10": 4.67, "one-shot HSE06": 5.91, "HSE06": 5.79}, {"member": "ZrO2", "note": "The bare film that its change counts from is only metastable, 0.37 J/m² over one that has left the phase, in r²SCAN+rVV10.", "r²SCAN+rVV10": 3.87, "one-shot HSE06": 5.02, "HSE06": 4.9}, {"member": "Hf0.5Zr0.5O2", "note": "The bare film that its change counts from is only metastable, 0.40 J/m² over one that has left the phase, in r²SCAN+rVV10.", "r²SCAN+rVV10": 3.97, "one-shot HSE06": 5.13, "HSE06": 5.0}], "agreement": {"margin": 0.05, "all methods": {"on_each_member's_sign": {"agree": 3, "disagree": 0}, "on_each_pair's_order": {"agree": 3, "disagree": 0}}, "one-shot HSE06 against r²SCAN+rVV10": {"on_each_member's_sign": {"agree": 3, "disagree": 0}, "on_each_pair's_order": {"agree": 3, "disagree": 0}, "mean_difference": 1.18, "mean_absolute_difference_as_percent_of_the_mean_size": 28.4, "mean_absolute_difference_in_changes_between_members_as_percent_of_their_mean_size": 11.3}, "HSE06 against r²SCAN+rVV10": {"on_each_member's_sign": {"agree": 3, "disagree": 0}, "on_each_pair's_order": {"agree": 3, "disagree": 0}, "mean_difference": 1.06, "mean_absolute_difference_as_percent_of_the_mean_size": 25.4, "mean_absolute_difference_in_changes_between_members_as_percent_of_their_mean_size": 11.3}}}, {"quantity": "the crystal's ionisation energy through the film's faces, as their mean, in eV", "methods_and_checks": ["Single points, in VASP unless another code is named, on r²SCAN+rVV10 structures that the learned potential PET-MAD searched, at 0 K with static nuclei. One-shot HSE06 is HSE06's energy and levels on r²SCAN+rVV10's orbitals, without self-consistency. The crystals' ionisation energies in HSE06, one-shot or self-consistent, against 9 from photoemission on oxides and GaN: 7% off on average (our mark is 10%), and 3 are too large in size; the changes between them are 71% off (mark 50%), and 24 of 27 go the right way. This missed our marks. A search with twice the effort, from another seed, found a lower form, by over 0.02 J/m², in 3 of 34 films with an ending or moved ions that keep their phase. The largest gain was 0.09 J/m², or 8% of their mean surface energy. The records give the forms so found, but a film with no such start may have missed as much. With hydrogen on the faces, the levels depend on which of several nearly tied arrangements is lowest. In 33 of our first 94 watered films with several forms, those within 0.1 eV of each other differed by over 0.5 eV in the vacuum's step, and by up to 1.9 eV, or 30% of an ionisation energy. One-shot gaps are wider than self-consistent ones by 10% in TiO2, 32% in CeO2, and within 5% of them in our other compounds that had both."], "members": [{"member": "HfO2", "note": "It was cut through a plane of cations, which left at least one face grooved or stepped, with its outer plane only partly filled. Its layers here are equal groups of cations in order of their heights as cut, and one may span two planes. It lies on another cut of the crystal than the one that breaks the fewest bonds, on which it ended higher or left its phase. Like films may lie on either cut, and a difference between them can be mainly due to that. The bare film that its change counts from lies on another cut of the crystal, so that change includes rearranging the film from one cut to the other. The bare film that its change counts from is only metastable, 0.44 J/m² over one that has left the phase, in r²SCAN+rVV10. Its cut leaves two unlike faces.", "r²SCAN+rVV10": 8.21, "one-shot HSE06": 8.97, "HSE06": 8.97}, {"member": "ZrO2", "note": "The bare film that its change counts from is only metastable, 0.37 J/m² over one that has left the phase, in r²SCAN+rVV10.", "r²SCAN+rVV10": 8.28, "one-shot HSE06": 9.03, "HSE06": 9.05}, {"member": "Hf0.5Zr0.5O2", "note": "The bare film that its change counts from is only metastable, 0.40 J/m² over one that has left the phase, in r²SCAN+rVV10.", "r²SCAN+rVV10": 8.27, "one-shot HSE06": 9.02, "HSE06": 9.04}], "agreement": {"margin": 0.05, "all methods": {"on_each_member's_sign": {"agree": 3, "disagree": 0}, "on_each_pair's_order": {"agree": 1, "disagree": 0, "too_close_to_tell": 2}}, "one-shot HSE06 against r²SCAN+rVV10": {"on_each_member's_sign": {"agree": 3, "disagree": 0}, "on_each_pair's_order": {"agree": 1, "disagree": 0, "too_close_to_tell": 2}, "mean_difference": 0.753, "mean_absolute_difference_as_percent_of_the_mean_size": 9.1, "mean_absolute_difference_in_changes_between_members_as_percent_of_their_mean_size": null}, "HSE06 against r²SCAN+rVV10": {"on_each_member's_sign": {"agree": 3, "disagree": 0}, "on_each_pair's_order": {"agree": 2, "disagree": 0, "too_close_to_tell": 1}, "mean_difference": 0.767, "mean_absolute_difference_as_percent_of_the_mean_size": 9.3, "mean_absolute_difference_in_changes_between_members_as_percent_of_their_mean_size": null}}}, {"quantity": "the energy of the change from the bare film, against free HCl at 0 K, in eV for each (HCl taken up)", "methods_and_checks": ["Single points, in VASP unless another code is named, on r²SCAN+rVV10 structures that the learned potential PET-MAD searched, at 0 K with static nuclei. One-shot HSE06 is HSE06's energy and levels on r²SCAN+rVV10's orbitals, without self-consistency. It hasn't been checked against measurements. A search with twice the effort, from another seed, found a lower form, by over 0.02 J/m², in 3 of 34 films with an ending or moved ions that keep their phase. The largest gain was 0.09 J/m², or 8% of their mean surface energy. The records give the forms so found, but a film with no such start may have missed as much."], "members": [{"member": "HfO2", "note": "It was cut through a plane of cations, which left at least one face grooved or stepped, with its outer plane only partly filled. Its layers here are equal groups of cations in order of their heights as cut, and one may span two planes. It lies on another cut of the crystal than the one that breaks the fewest bonds, on which it ended higher or left its phase. Like films may lie on either cut, and a difference between them can be mainly due to that. The bare film that its change counts from lies on another cut of the crystal, so that change includes rearranging the film from one cut to the other. The bare film that its change counts from is only metastable, 0.44 J/m² over one that has left the phase, in r²SCAN+rVV10. Its cut leaves two unlike faces.", "r²SCAN+rVV10": -2.276, "r²SCAN": -2.174, "PBEsol": -2.045, "LDA": -2.29, "one-shot HSE06": -2.137, "HSE06": -2.143}, {"member": "ZrO2", "note": "The bare film that its change counts from is only metastable, 0.37 J/m² over one that has left the phase, in r²SCAN+rVV10.", "r²SCAN+rVV10": -2.195, "r²SCAN": -1.995, "PBEsol": -1.904, "LDA": -2.308, "one-shot HSE06": -1.858, "HSE06": -1.861}, {"member": "Hf0.5Zr0.5O2", "note": "The bare film that its change counts from is only metastable, 0.40 J/m² over one that has left the phase, in r²SCAN+rVV10.", "r²SCAN+rVV10": -2.23, "r²SCAN": -2.026, "PBEsol": -1.941, "LDA": -2.343, "one-shot HSE06": -1.885, "HSE06": -1.886}], "agreement": {"margin": 0.03, "all methods": {"on_each_member's_sign": {"agree": 3, "disagree": 0}, "on_each_pair's_order": {"agree": 0, "disagree": 1, "too_close_to_tell": 2}}, "r²SCAN against r²SCAN+rVV10": {"on_each_member's_sign": {"agree": 3, "disagree": 0}, "on_each_pair's_order": {"agree": 3, "disagree": 0}, "mean_difference": 0.169, "mean_absolute_difference_as_percent_of_the_mean_size": 7.6, "mean_absolute_difference_in_changes_between_members_as_percent_of_their_mean_size": 125.9}, "PBEsol against r²SCAN+rVV10": {"on_each_member's_sign": {"agree": 3, "disagree": 0}, "on_each_pair's_order": {"agree": 3, "disagree": 0}, "mean_difference": 0.27, "mean_absolute_difference_as_percent_of_the_mean_size": 12.1, "mean_absolute_difference_in_changes_between_members_as_percent_of_their_mean_size": 74.1}, "LDA against r²SCAN+rVV10": {"on_each_member's_sign": {"agree": 3, "disagree": 0}, "on_each_pair's_order": {"agree": 1, "disagree": 1, "too_close_to_tell": 1}, "mean_difference": -0.08, "mean_absolute_difference_as_percent_of_the_mean_size": 3.6, "mean_absolute_difference_in_changes_between_members_as_percent_of_their_mean_size": 122.2}, "one-shot HSE06 against r²SCAN+rVV10": {"on_each_member's_sign": {"agree": 3, "disagree": 0}, "on_each_pair's_order": {"agree": 2, "disagree": 0, "too_close_to_tell": 1}, "mean_difference": 0.274, "mean_absolute_difference_as_percent_of_the_mean_size": 12.3, "mean_absolute_difference_in_changes_between_members_as_percent_of_their_mean_size": 254.3}, "HSE06 against r²SCAN+rVV10": {"on_each_member's_sign": {"agree": 3, "disagree": 0}, "on_each_pair's_order": {"agree": 2, "disagree": 0, "too_close_to_tell": 1}, "mean_difference": 0.27, "mean_absolute_difference_as_percent_of_the_mean_size": 12.1, "mean_absolute_difference_in_changes_between_members_as_percent_of_their_mean_size": 260.5}}}, {"quantity": "the mean surface stress, in N/m", "methods_and_checks": ["Single points, in VASP unless another code is named, on r²SCAN+rVV10 structures that the learned potential PET-MAD searched, at 0 K with static nuclei. One-shot HSE06 is HSE06's energy and levels on r²SCAN+rVV10's orbitals, without self-consistency. It hasn't been checked against measurements. A search with twice the effort, from another seed, found a lower form, by over 0.02 J/m², in 3 of 34 films with an ending or moved ions that keep their phase. The largest gain was 0.09 J/m², or 8% of their mean surface energy. The records give the forms so found, but a film with no such start may have missed as much."], "members": [{"member": "HfO2", "note": "It was cut through a plane of cations, which left at least one face grooved or stepped, with its outer plane only partly filled. Its layers here are equal groups of cations in order of their heights as cut, and one may span two planes. It lies on another cut of the crystal than the one that breaks the fewest bonds, on which it ended higher or left its phase. Like films may lie on either cut, and a difference between them can be mainly due to that. The bare film that its change counts from lies on another cut of the crystal, so that change includes rearranging the film from one cut to the other. The bare film that its change counts from is only metastable, 0.44 J/m² over one that has left the phase, in r²SCAN+rVV10. Its cut leaves two unlike faces.", "r²SCAN+rVV10": -1.91}, {"member": "ZrO2", "note": "The bare film that its change counts from is only metastable, 0.37 J/m² over one that has left the phase, in r²SCAN+rVV10.", "r²SCAN+rVV10": -1.0}, {"member": "Hf0.5Zr0.5O2", "note": "The bare film that its change counts from is only metastable, 0.40 J/m² over one that has left the phase, in r²SCAN+rVV10.", "r²SCAN+rVV10": -1.26}]}, {"quantity": "the polar shift in the film's middle, as a percentage of the crystal's", "methods_and_checks": ["Single points, in VASP unless another code is named, on r²SCAN+rVV10 structures that the learned potential PET-MAD searched, at 0 K with static nuclei. One-shot HSE06 is HSE06's energy and levels on r²SCAN+rVV10's orbitals, without self-consistency. It hasn't been checked against measurements. A search with twice the effort, from another seed, found a lower form, by over 0.02 J/m², in 3 of 34 films with an ending or moved ions that keep their phase. The largest gain was 0.09 J/m², or 8% of their mean surface energy. The records give the forms so found, but a film with no such start may have missed as much. With hydrogen on the faces, the levels depend on which of several nearly tied arrangements is lowest. In 33 of our first 94 watered films with several forms, those within 0.1 eV of each other differed by over 0.5 eV in the vacuum's step, and by up to 1.9 eV, or 30% of an ionisation energy."], "members": [{"member": "HfO2", "note": "It was cut through a plane of cations, which left at least one face grooved or stepped, with its outer plane only partly filled. Its layers here are equal groups of cations in order of their heights as cut, and one may span two planes. It lies on another cut of the crystal than the one that breaks the fewest bonds, on which it ended higher or left its phase. Like films may lie on either cut, and a difference between them can be mainly due to that. The bare film that its change counts from lies on another cut of the crystal, so that change includes rearranging the film from one cut to the other. The bare film that its change counts from is only metastable, 0.44 J/m² over one that has left the phase, in r²SCAN+rVV10. Its cut leaves two unlike faces.", "r²SCAN+rVV10": 100.0}, {"member": "ZrO2", "note": "The bare film that its change counts from is only metastable, 0.37 J/m² over one that has left the phase, in r²SCAN+rVV10.", "r²SCAN+rVV10": 104.0}, {"member": "Hf0.5Zr0.5O2", "note": "The bare film that its change counts from is only metastable, 0.40 J/m² over one that has left the phase, in r²SCAN+rVV10.", "r²SCAN+rVV10": 103.0}]}]}